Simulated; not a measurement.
{"property": "XPS core-level shifts at a defect", "host": "monoclinic HfO₂", "formula": "HfO2", "space_group": "P2_1/c", "defect": "Ba on a site of Hf next to S on a site of O", "symbol": "Ba_Hf–S_O(-2)", "charge": -2, "series": ["Core-level shifts of Ba in monoclinic HfO₂", "Core-level shifts of S in monoclinic HfO₂", "Core-level shifts of the host's atoms around a guest on a site of Hf next to S on a site of O in monoclinic HfO₂"], "method": "Every value is calculated by DFT, and not measured, in the plane-wave PAW program VASP 6.6.1. The cell has 144 sites, on a lattice from r²SCAN in our DFT code, with one mean-value k-point, a cutoff of 410 eV and the PAW files Ba_sv, Hf_sv_GW, O and S_GW. The start is the lowest state of this charge in an earlier search of many sites, shapes and spins, in r²SCAN and HSE06. Its relaxation is in the meta-GGA r²SCAN, as a closed shell. That state's bonds, charges and core levels are used to choose at most three atoms, within 5.5 Å of the defect. On that structure, r²SCAN, the screened hybrid HSE06 and the GGA PBEsol give each one's binding energy as the difference of two total energies (ΔSCF), without and with a whole core hole. Its electron leaves the cell, the valence electrons relax, and the atoms and the other core electrons are held. The hole has no spin, and there is no spin–orbit coupling. Such an energy holds a constant of the PAW file, so only its shift is given, from a reference in the same supercell. Our own code aligns each cell with the perfect one by its far atoms' core levels, and takes out the potential of a charged defect's images, as Kumagai and Oba's point charges (Phys. Rev. B 89, 195205) in the crystal's calculated static permittivity. Bader charges are from critic2, with the smooth valence density summed in the whole density's basins, so they can differ from all-electron ones. The warm-ups start from neutral atoms' density, which in a charged cell draws a harmless warning from VASP's mixer (BRMIX).", "definitions": "A positive shift is to a higher binding energy. It's that between two peaks of one sample, with one Fermi level, in the limit of few defects. A defect that moves the Fermi level also moves all the peaks together, which isn't counted. A charged defect's own potential is counted, with no screening by free carriers or by a nearby defect of the other sign. The initial-state part is from the Kohn–Sham core level in the ground state, and the screening part is the rest, which is negative where the electrons screen the hole better than at the reference. The final state is the one that an SCF with a closed shell reached, and there are no satellites, widths or intensities. Few atoms lie beside a dilute defect, so a shift doesn't show that its peak could be seen. A small v is a vacancy.", "lab_check": "This method missed its lab check, whose mark was a mean miss of 25%. On 36 shifts of a host's atom with one or two known bonds changed, r²SCAN's mean miss was 0.63 eV, or 56% of the measured shifts' mean size (59% in HSE06 and 52% in PBEsol). Of the 34 that were measured at 0.3 eV or more, it gave 33 the right sign and 1 almost no shift, but it gave the smaller shift of Si–H in silicon the wrong sign. All are lines of O, C, Si, Ge or As, so no metal's line was checked, and none was measured at a lone defect in a bulk crystal. They are of the same bond at a surface, at an interface or in a film, where its strain, screening and charge differ. Our shift was too large in 13 of the 14 where our defect was charged (mostly O–H), and too small in 15 of the 22 where it was neutral. On 6 shifts between two forms of a guest, mostly in heavily doped or implanted samples, r²SCAN's mean miss was 2.55 eV (89%), with every sign right. Most of that miss is from two shifts in SiO₂ between forms of opposite charge, which it made about 2.5 times too large.", "known_error": "In our tests in r²SCAN, a cell about twice as large moved 35 shifts at 16 charged defects by a mean 0.02 eV (1.5% of their mean size) and at most 0.08, and 12 shifts at 6 neutral ones by a mean 0.04 eV (6%) and at most 0.15, at a deep defect in silicon. A cutoff of 600 eV with harder PAW files for the light elements moved 20 shifts by a mean 0.01 eV (0.7%). Like atoms' core levels in the perfect cells differ by up to 0.04 eV, and mostly by under 0.01, so a shift of under 0.1 eV means little. Searching 61 defects again, with three times the random moves, found a lower state at 7 of their 183 stable charges (4%).", "notes": ["A list of an atom's neighbours stops at twelve or fourteen, and may skip mere contacts, so more atoms can lie within its range of lengths.", "In our tests on a few gas molecules, the frozen core of this PAW file for S made S 2p shifts about 6% larger than all-electron ΔSCF's in PySCF.", "In our tests on a few gas molecules, this PAW file for Hf, with its frozen core, made Hf 4f shifts from the HfO₂ molecule's line about 0.3 eV (19%) larger than all-electron ΔSCF's in PySCF."], "lines": [{"line": "Ba 3d", "atom": "Ba1", "which": "the defect's own Ba", "neighbours_in_r²SCAN": "6 O at 2.37 to 2.67 Å and 1 S at 2.87 Å", "Bader_charge_in_r²SCAN_e": 1.53, "against": "the line of Ba_Hf(-2) in the same crystal", "shift_eV": {"r²SCAN": 0.08, "HSE06": 0.09, "PBEsol": 0.07}, "agreement_between_methods": "The three methods agree that it's within 0.1 eV of zero. They span 0.02 eV.", "parts_in_r²SCAN_eV": {"initial_state": 0.17, "screening": -0.09}, "alignment_and_images_included_in_r²SCAN_eV": 0.08, "reference_sites_in_r²SCAN": [{"neighbours": "7 O at 2.36 to 2.61 Å", "Bader_charge_e": 1.56}]}, {"line": "S 2p", "atom": "S2", "which": "the defect's own S", "neighbours_in_r²SCAN": "4 Hf at 2.40 to 3.22 Å, 9 O at 2.63 to 3.07 Å and 1 Ba at 2.87 Å", "Bader_charge_in_r²SCAN_e": -1.16, "against": "the line of S_O(0) in the same crystal", "shift_eV": {"r²SCAN": -0.61, "HSE06": -0.63, "PBEsol": -0.58}, "agreement_between_methods": "The three methods agree on the sign. They span 0.05 eV, or 8% of their mean size.", "parts_in_r²SCAN_eV": {"initial_state": -0.56, "screening": -0.05}, "alignment_and_images_included_in_r²SCAN_eV": -0.37, "reference_sites_in_r²SCAN": [{"neighbours": "5 Hf at 2.37 to 3.18 Å and 8 O at 2.68 to 3.00 Å", "Bader_charge_e": -1.11}]}, {"line": "Hf 4f", "atom": "Hf7", "which": "the Hf whose bonds the defect changes most, or one of several such, which is on or near a site of its own, 2.4 Å from the nearest part of the defect", "neighbours_in_r²SCAN": "6 O at 2.02 to 2.25 Å and 1 S at 2.44 Å", "Bader_charge_in_r²SCAN_e": 2.52, "against": "the line of Hf in the perfect crystal", "shift_eV": {"r²SCAN": -0.7, "HSE06": -0.7, "PBEsol": -0.69}, "agreement_between_methods": "The three methods agree on the sign. They span 0.01 eV, or 1% of their mean size.", "parts_in_r²SCAN_eV": {"initial_state": -0.5, "screening": -0.2}, "alignment_and_images_included_in_r²SCAN_eV": -0.29, "reference_sites_in_r²SCAN": [{"neighbours": "7 O at 2.04 to 2.25 Å", "Bader_charge_e": 2.65}]}], "structure_in_r²SCAN": {"shape": "One Ba lies on a 7-fold site of Hf, with 6 O at 2.37 to 2.67 Å and 1 S at 2.87 Å. One S lies 0.98 Å from a 3-fold site of O, with 3 Hf at 2.40 to 2.76 Å, 8 O at 2.63 to 3.06 Å and 1 Ba at 2.87 Å. Those two atoms are 2.87 Å apart. The site of O that holds S is of kind 2 of 2, which has 3 Hf at 2.04 to 2.14 Å in the perfect crystal.", "largest_force_eV_per_Å": 0.03, "triplet_above_the_closed_shell_at_this_structure_and_k_point_eV": 3.75, "nearest_and_most_shifted_atoms": {"columns": "atom, x, y and z (Å from the defect's middle), Bader charge (e), and initial-state shift (eV; Ba 3d, Hf 4f, O 1s and S 2p) from its own site in the perfect crystal, or for one of the defect's own atoms from its reference", "rows": ["Ba1 -0.187 -0.185 -1.411 +1.53 +0.17", "S2 0.187 0.186 1.411 -1.16 -0.56", "O3 1.967 -1.075 -0.983 -1.29 -0.86", "O4 0.873 1.851 -2.048 -1.28 -1.03", "Hf5 -0.929 2.306 1.360 +2.52 -0.47", "O6 -1.161 -1.725 -2.983 -1.33 -0.75", "Hf7 2.448 -0.586 0.918 +2.52 -0.50", "O8 -1.616 -1.810 -0.052 -1.33 -0.78", "O9 -1.561 1.139 -3.133 -1.35 -0.86", "O10 1.205 -2.238 1.463 -1.30 -0.48", "O11 -2.057 1.277 -0.200 -1.34 -0.85", "O12 -0.230 1.832 3.529 -1.30 -0.61", "Hf13 -1.115 0.009 3.842 +2.62 -0.36", "O14 -1.848 -1.519 2.518 -1.35 -0.57", "O15 -2.417 1.049 2.350 -1.35 -0.50", "O16 2.891 0.996 2.297 -1.35 -0.32", "O17 -3.419 -1.896 -3.665 -1.29 -0.62", "O18 4.067 -1.645 -0.052 -1.33 -0.66"]}, "references": {"Ba_Hf(-2)": "One Ba lies on a 7-fold site of Hf, with 7 O at 2.36 to 2.61 Å.", "S_O(0)": "One S lies 0.70 Å from a 3-fold site of O, with 4 Hf at 2.37 to 3.05 Å and 8 O at 2.68 to 3.00 Å. The site of O that holds S is of kind 2 of 2, which has 3 Hf at 2.04 to 2.14 Å in the perfect crystal."}, "primitive_cell_Å": ["5.1136 0.0000 -0.0068", "0.0000 5.1816 0.0000", "-0.8647 0.0000 5.2237"], "supercell_matrix": [[-1, 2, -1], [1, 2, 1], [2, -1, -1]], "nearest_image_Å": 12.4}, "run_times": ["r²SCAN relaxation in VASP, with core levels and a triplet's single point, 3 runs (144 atoms): 564 to 2,510 s each on 16 vCPUs (AMD EPYC, Intel Xeon).", "r²SCAN relaxation of the perfect cell in VASP, with core levels and Bader charges (144 atoms): 341 s on 16 vCPUs (AMD EPYC).", "r²SCAN single point in VASP, and its Bader charges in critic2, 4 runs (144 atoms): 268 to 348 s each on 16 vCPUs (AMD EPYC).", "r²SCAN single points without a core hole and with each, in VASP, from a semilocal warm-up, 5 runs (144 atoms): 305 to 1,017 s each on 16 vCPUs (AMD EPYC, Intel Xeon).", "HSE06 single point without a core hole, in VASP, from a semilocal warm-up, 4 runs (144 atoms): 1,096 to 2,095 s each on 16 vCPUs (AMD EPYC, Intel Xeon).", "HSE06 single point with a core hole, in VASP, from a semilocal warm-up, 8 runs (144 atoms): 1,254 to 2,184 s each on 16 vCPUs (AMD EPYC, Intel Xeon).", "PBEsol single points without a core hole and with each, in VASP, from a semilocal warm-up, 5 runs (144 atoms): 185 to 549 s each on 16 vCPUs (AMD EPYC, Intel Xeon).", "PBEsol single point without a core hole, in VASP, from a semilocal warm-up (144 atoms): 222 s on 16 vCPUs (AMD EPYC)."]}